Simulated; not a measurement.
{"material": "amorphous Si₄O₅N₂", "defect": "H in place of O", "method": "These results are calculated by density functional theory, in the hybrid HSE06 unless a key names another functional. The film is modelled by 6 periodic cells, with no surface, which were chosen from 32 for a low energy, a wide gap and few dangling bonds. First learned NEP potentials quenched them from the melt at about 4 K/ps and a chosen density, with springs against gas molecules, and the learned PET-MAD-S 1.6 annealed those. r²SCAN then aged each by keeping whichever of over 100 local disturbances lowered it, and r²SCAN+rVV10 relaxed it to zero stress. Plain r²SCAN then relaxed its atoms once more. Each site is a random O atom of a cell. The film only relaxes about the defect, and isn't melted or annealed with it, so an impurity that was there during growth may be bonded otherwise. Our plane-wave PAW DFT code relaxed each charge at fixed volume and spin, first in r²SCAN (500 eV) from distorted starts and from the neighbouring charges' structures, and then in HSE06 (450 eV) from the best of those, at the k-point (¼, ¼, ¼), with Γ too for the band edges. Spin–orbit coupling and zero-point motion are left out. Charged cells have Kumagai and Oba's correction, and vertical levels that of Gake et al., both in our own code, with the film's dielectric constants from perturbation theory in r²SCAN, at Γ in one to three of its cells.", "known_error": "In our tests, mostly on vacancies, H and main-group guests in oxides and nitrides, a site's thermodynamic level in HSE06 moved by 0.05 eV in VASP at the same structures (root mean square), by 0.2 in a cell four times as large, and by 0.2 with 60% more starts, which moved a mean of six sites by 0.1. Most hardly moved, and a few by 1 eV or more. Those starts moved HSE06's vertical levels by 0.4 eV, and formation energies in both HSE06 and r²SCAN by 0.2, apart from two sites in Si₃N₄. Where we compared them, HSE06's gaps of such cells lay from about 1.5 eV under measured ones (SiO₂ and AlN) to about 1 over (Nb₂O₅), so whether a level near an edge is in a real film's gap isn't settled.", "check_against_measurements": "We found no measured level of an identified defect in an amorphous nitride. In HSE06, eleven vertical levels in amorphous oxides were 0.9 eV from measured absorption, photoemission and detrapping energies (root mean square), which misses our bar of 0.6, though an absorption also has the attraction that these leave out. The error in a change was 1.2 eV, against 2.1 for predicting none. HSE06's thermodynamic levels in two silicate glasses failed against redox potentials in melts: under 80% of pairs were in order, and changes were worse than predicting none. A melt compensates each charge and these cells don't, and the errors follow the defect's charge, by about 1 eV for each unit.", "warnings": ["Some of these results are doubtful; see the notes after them."], "definitions": "A level is the Fermi level at which two relaxed charges are equal in energy, whatever barrier lies between them. A vertical level keeps the atoms of its first charge, and has no attraction between electron and hole. Each method's edges are its own highest filled and lowest empty levels of the same cell with nothing added. They can be tail states, and they and the film's own traps can lie on the miscoordinated atoms that a fast quench leaves. U is the level at which a charge gains an electron less that at which it loses one. It is given only at sites where every carrier is on or beside the defect, so its mean needn't be the difference of the mean levels. A carrier counts as spread if under about half of it lies in a sphere of 15 atoms' volume. So small a cell can't hold a shallow, hydrogen-like state. A state with no unpaired electron is spin-restricted. Each method has its own state of each charge, which is the lowest that it found, except that one with a spread carrier has to be 0.7 eV lower to count, and one with a carrier trapped elsewhere 0.5 eV. Charges that weren't tried can be lower, as the film itself can trap further carriers. A bond is any contact within 0.45 Å of the covalent radii's sum that no third atom bridges at over 80°. Formation energies have the Fermi level at the method's own valence edge, and exchange atoms with H₂ molecules and O₂ molecules. They leave out what the glass itself gained, where undoing the defect shows a gain. An atom's spin or share is that in its Voronoi cell.", "charges_tried": ["+1", "0", "−1"], "site": "5 of 6", "place_angstrom": [4.31, 1.54, 7.54], "bonds_of_the_O_that_was_there_in_r2scan": "Si at 1.64, Si at 1.64 Å", "the_host_cells_atoms_by_number_of_bonds_in_r2scan": {"N": {"2": 1, "3": 19}, "O": {"2": 49, "3": 1}, "Si": {"4": 40}}, "structure_before_relaxing_made_from_the_r2scan_host": {"lattice_angstrom": [[11.436, -0.091, 0.064], [-0.092, 11.406, 0.148], [0.065, 0.148, 11.152]], "positions_angstrom": {"N1": [10.45, 8.49, 7.92], "N2": [9.74, 11.21, 1.17], "N3": [2.96, 6.52, 1.05], "N4": [5.6, 7.33, 1.32], "N5": [2.16, 5.39, 9.82], "N6": [3.51, 3.82, 0.92], "N7": [4.33, 5.38, 3.16], "N8": [11.22, 1.05, 9.98], "N9": [2.45, 9.31, 1.1], "N10": [0.33, 5.61, 5.06], "N11": [7.03, 7.51, 9.93], "N12": [4.31, 1.19, 1.29], "N13": [8.2, 6.93, 7.5], "N14": [7.2, 0.73, 1.1], "N15": [5.28, 9.98, 1.99], "N16": [6.26, 11.31, 6.02], "N17": [2.19, 2.65, 9.19], "N18": [9.1, 6.66, 4.91], "N19": [1.09, 6.95, 7.54], "N20": [9.8, 6.37, 9.81], "O21": [4.19, 5.6, 5.84], "O22": [6.23, 3.07, 0.58], "O23": [2.22, 8.06, 9.94], "O24": [4.86, 5.73, 10.52], "O25": [0.94, 4.33, 7.57], "O26": [7.29, 8.11, 3.23], "O27": [6.69, 2.39, 7.07], "O28": [11.41, 8.08, 5.4], "O29": [8.11, 5.45, 2.86], "O30": [5.93, 6.0, 7.82], "O31": [3.61, 6.83, 8.09], "O32": [10.62, 11.05, 7.28], "O33": [7.74, 1.95, 4.75], "O34": [1.38, 9.65, 6.94], "O35": [5.77, 0.77, 3.4], "O36": [5.89, 3.79, 4.95], "O37": [8.21, 4.31, 6.11], "O38": [3.22, 10.98, 3.24], "O39": [0.96, 0.05, 1.4], "O40": [11.27, 3.72, 9.96], "O41": [10.38, 4.05, 3.48], "O42": [2.35, 0.18, 10.29], "O43": [8.47, 3.08, 1.95], "O44": [10.83, 7.11, 2.96], "O45": [11.01, 2.24, 1.1], "O46": [3.73, 8.16, 3.11], "O47": [1.71, 4.38, 3.02], "O48": [0.44, 7.33, 0.61], "O49": [10.23, 5.76, 7.17], "O50": [0.22, 10.03, 10.8], "O51": [4.71, 2.51, 9.94], "O52": [1.6, 0.58, 7.84], "O53": [6.08, 8.7, 7.55], "O54": [3.87, 2.71, 3.37], "O55": [10.2, 5.16, 1.26], "O56": [7.99, 11.05, 3.52], "O57": [0.58, 2.87, 4.9], "O58": [8.27, 10.01, 7.29], "O59": [7.67, 9.54, 1.24], "O60": [1.11, 0.33, 5.26], "O61": [4.05, 4.14, 7.96], "O62": [9.16, 7.47, 0.86], "O63": [9.38, 10.39, 9.61], "O64": [6.46, 6.28, 4.73], "O65": [7.49, 5.68, 11.44], "O66": [6.15, 11.28, 8.44], "O67": [10.83, 0.9, 3.4], "O68": [8.9, 2.52, 10.7], "O69": [1.83, 1.58, 3.05], "Si70": [0.71, 1.43, 4.19], "Si71": [5.82, 1.01, 7.18], "Si72": [3.29, 4.06, 2.65], "Si73": [7.16, 3.13, 5.7], "Si74": [1.98, 7.77, 0.42], "Si75": [6.14, 6.56, 11.08], "Si76": [6.46, 8.71, 1.93], "Si77": [10.53, 6.76, 1.38], "Si78": [0.43, 4.24, 4.03], "Si79": [8.2, 10.95, 1.85], "Si80": [5.21, 5.24, 4.64], "Si81": [10.77, 6.86, 4.54], "Si82": [9.67, 10.0, 8.05], "Si83": [0.43, 5.59, 6.76], "Si84": [7.76, 6.69, 3.84], "Si85": [3.83, 2.69, 8.61], "Si86": [10.4, 10.98, 10.72], "Si87": [9.7, 7.01, 8.34], "Si88": [2.21, 6.85, 8.86], "Si89": [10.54, 2.49, 10.7], "Si90": [0.77, 11.15, 6.87], "Si91": [4.67, 2.62, 0.38], "Si92": [5.69, 0.29, 1.81], "Si93": [3.62, 9.64, 2.38], "Si94": [8.71, 5.83, 6.33], "Si95": [0.4, 8.38, 6.9], "Si96": [3.38, 1.22, 2.77], "Si97": [1.27, 4.06, 9.17], "Si98": [7.68, 2.35, 0.74], "Si99": [6.68, 10.19, 7.3], "Si100": [4.44, 5.62, 7.44], "Si101": [7.05, 0.5, 4.37], "Si102": [8.53, 6.79, 10.74], "Si103": [6.75, 7.35, 8.24], "Si104": [4.18, 6.84, 2.22], "Si105": [1.48, 10.52, 0.4], "Si106": [1.43, 1.13, 9.33], "Si107": [9.27, 4.42, 2.36], "Si108": [3.35, 5.38, 11.11], "Si109": [11.04, 0.76, 1.8], "H110": [4.31, 1.54, 7.54]}}, "gap_in_hse06_ev": 5.08, "gap_in_r2scan_ev": 4.14, "levels": [{"charges": "+1/0", "above_valence_edge_in_hse06_ev": 1.5, "below_conduction_edge_in_hse06_ev": 3.58, "above_valence_edge_in_r2scan_ev": 0.8, "notes_on_hse06": ["Here the spin changes on the atoms beside the H, and hardly on the H itself."]}, {"charges": "0/−1", "above_valence_edge_in_hse06_ev": 3.17, "below_conduction_edge_in_hse06_ev": 1.91, "above_valence_edge_in_r2scan_ev": 2.55, "notes_on_hse06": ["Here the spin changes on the atoms beside the H, and hardly on the H itself."]}], "vertical_levels": [{"from_charge": "+1", "to_charge": "0", "above_valence_edge_in_hse06_ev": 3.06, "below_conduction_edge_in_hse06_ev": 2.02}, {"from_charge": "0", "to_charge": "+1", "above_valence_edge_in_hse06_ev": -0.17, "below_conduction_edge_in_hse06_ev": 5.25, "notes_on_hse06": ["Here it lies within the valence band."]}, {"from_charge": "0", "to_charge": "−1", "above_valence_edge_in_hse06_ev": 4.52, "below_conduction_edge_in_hse06_ev": 0.57}, {"from_charge": "−1", "to_charge": "0", "above_valence_edge_in_hse06_ev": 1.74, "below_conduction_edge_in_hse06_ev": 3.34}], "u_by_charge_in_hse06_ev": {"0": 1.67}, "states_in_hse06": [{"charge": "+1", "unpaired_electrons": 0, "lowest_of_the_charges_tried_at_fermi_levels": "below 1.50 eV", "formation_energy_in_hse06_ev": 4.41, "formation_energy_in_r2scan_ev": 5.15, "correction_included_in_hse06_ev": 0.32, "bonds_of_the_added_H": "Si at 1.73, Si at 1.75 Å", "unpaired_electrons_tried_in_either_method": [0], "starts": {"HSE06": 1, "r²SCAN": 7}, "largest_force_ev_per_angstrom": 0.013, "relaxed_positions_of_atoms_that_moved_over_0.15_angstrom": {"O27": [6.55, 2.45, 7.04], "Si85": [3.78, 2.78, 8.72]}}, {"charge": "0", "unpaired_electrons": 1, "carriers": "on or beside the defect", "lowest_of_the_charges_tried_at_fermi_levels": "above 1.50 eV and below 3.17 eV", "formation_energy_in_hse06_ev": 5.91, "formation_energy_in_r2scan_ev": 5.95, "bonds_of_the_added_H": "Si at 1.48 Å", "atoms_with_most_spin": [{"atom": "Si71", "spin": 0.57, "from_the_added_atom_angstrom": 2.1, "bonds": "O at 1.65, O at 1.66, N at 1.79 Å"}, {"atom": "H110", "spin": 0.13}], "unpaired_electrons_tried_in_either_method": [1], "starts": {"HSE06": 1, "r²SCAN": 11}, "largest_force_ev_per_angstrom": 0.021, "relaxed_positions_of_atoms_that_moved_over_0.15_angstrom": {"N16": [6.46, 11.09, 5.8], "N17": [2.13, 2.7, 9.33], "O27": [6.45, 2.25, 6.87], "O36": [5.97, 3.79, 4.78], "O56": [8.12, 11.02, 3.41], "O58": [8.21, 9.98, 7.45], "O66": [5.81, 11.18, 8.13], "Si71": [5.66, 0.81, 6.72], "Si85": [3.74, 2.74, 8.73], "Si99": [6.64, 10.08, 7.2], "Si101": [7.2, 0.44, 4.26], "H110": [3.99, 1.64, 7.77]}}, {"charge": "−1", "unpaired_electrons": 0, "carriers": "on or beside the defect", "lowest_of_the_charges_tried_at_fermi_levels": "above 3.17 eV", "formation_energy_in_hse06_ev": 9.08, "formation_energy_in_r2scan_ev": 8.5, "correction_included_in_hse06_ev": 0.42, "bonds_of_the_added_H": "Si at 1.46 Å", "unpaired_electrons_tried_in_either_method": [0, 2], "starts": {"HSE06": 1, "r²SCAN": 13}, "largest_force_ev_per_angstrom": 0.047, "relaxed_positions_of_atoms_that_moved_over_0.15_angstrom": {"N1": [10.3, 8.47, 7.87], "N13": [8.14, 6.78, 7.49], "N16": [6.47, 10.95, 5.68], "N17": [2.12, 2.71, 9.37], "O21": [4.27, 5.44, 5.84], "O27": [6.32, 2.13, 6.74], "O32": [10.51, 11.04, 7.39], "O33": [7.87, 1.85, 4.7], "O34": [1.25, 9.67, 7.05], "O35": [5.93, 0.8, 3.32], "O36": [6.03, 3.78, 4.68], "O37": [8.12, 4.17, 6.16], "O53": [6.06, 8.57, 7.43], "O56": [8.16, 11.02, 3.36], "O58": [8.07, 10.07, 7.64], "O60": [0.92, 0.26, 5.3], "O63": [9.43, 10.3, 9.74], "O66": [5.53, 11.15, 7.91], "O69": [1.94, 1.5, 3.21], "Si71": [5.28, 0.73, 6.38], "Si73": [7.09, 2.96, 5.61], "Si82": [9.55, 9.97, 8.15], "Si85": [3.74, 2.71, 8.75], "Si94": [8.65, 5.68, 6.33], "Si96": [3.5, 1.21, 2.89], "Si99": [6.54, 10.13, 7.16], "Si101": [7.23, 0.39, 4.26], "H110": [3.9, 1.6, 7.83]}}], "notes_on_the_results": {"warnings": ["HSE06 often shares a hole between two O in silica, as at five of our six sites of Al there, where spin resonance finds it on one."]}}